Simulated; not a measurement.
{"property": "XPS core-level shifts at a defect", "host": "cubic BN", "formula": "BN", "space_group": "F-43m", "defect": "an interstitial H next to an interstitial H", "symbol": "H_i–H_i(0)", "charge": 0, "series": ["Core-level shifts of the host's atoms around an interstitial guest next to an interstitial H in cubic BN"], "method": "Every value is calculated by DFT, and not measured, in the plane-wave PAW program VASP 6.6.1. The cell has 216 sites, on a lattice from r²SCAN in our DFT code, with one mean-value k-point, a cutoff of 410 eV and the PAW files B_GW, H and N. The start is the lowest state of this charge in an earlier search of many sites, shapes and spins, in r²SCAN and HSE06. Its relaxation is in the meta-GGA r²SCAN, as a closed shell. That state's bonds, charges and core levels are used to choose at most three atoms, within 5.5 Å of the defect. On that structure, r²SCAN, the screened hybrid HSE06 and the GGA PBEsol give each one's binding energy as the difference of two total energies (ΔSCF), without and with a whole core hole. Its electron leaves the cell, the valence electrons relax, and the atoms and the other core electrons are held. The hole has no spin, and there is no spin–orbit coupling. Such an energy holds a constant of the PAW file, so only its shift is given, from a reference in the same supercell. Our own code aligns each cell with the perfect one by its far atoms' core levels, and takes out the potential of a charged defect's images, as Kumagai and Oba's point charges (Phys. Rev. B 89, 195205) in the crystal's calculated static permittivity. Bader charges are from critic2, with the smooth valence density summed in the whole density's basins, so they can differ from all-electron ones. The warm-ups start from neutral atoms' density, which in a charged cell draws a harmless warning from VASP's mixer (BRMIX).", "definitions": "A positive shift is to a higher binding energy. It's that between two peaks of one sample, with one Fermi level, in the limit of few defects. A defect that moves the Fermi level also moves all the peaks together, which isn't counted. A charged defect's own potential is counted, with no screening by free carriers or by a nearby defect of the other sign. The initial-state part is from the Kohn–Sham core level in the ground state, and the screening part is the rest, which is negative where the electrons screen the hole better than at the reference. The final state is the one that an SCF with a closed shell reached, and there are no satellites, widths or intensities. Few atoms lie beside a dilute defect, so a shift doesn't show that its peak could be seen. A small v is a vacancy.", "lab_check": "This method missed its lab check, whose mark was a mean miss of 25%. On 36 shifts of a host's atom with one or two known bonds changed, r²SCAN's mean miss was 0.63 eV, or 56% of the measured shifts' mean size (59% in HSE06 and 52% in PBEsol). Of the 34 that were measured at 0.3 eV or more, it gave 33 the right sign and 1 almost no shift, but it gave the smaller shift of Si–H in silicon the wrong sign. All are lines of O, C, Si, Ge or As, so no metal's line was checked, and none was measured at a lone defect in a bulk crystal. They are of the same bond at a surface, at an interface or in a film, where its strain, screening and charge differ. Our shift was too large in 13 of the 14 where our defect was charged (mostly O–H), and too small in 15 of the 22 where it was neutral. On 6 shifts between two forms of a guest, mostly in heavily doped or implanted samples, r²SCAN's mean miss was 2.55 eV (89%), with every sign right. Most of that miss is from two shifts in SiO₂ between forms of opposite charge, which it made about 2.5 times too large.", "known_error": "In our tests in r²SCAN, a cell about twice as large moved 35 shifts at 16 charged defects by a mean 0.02 eV (1.5% of their mean size) and at most 0.08, and 12 shifts at 6 neutral ones by a mean 0.04 eV (6%) and at most 0.15, at a deep defect in silicon. A cutoff of 600 eV with harder PAW files for the light elements moved 20 shifts by a mean 0.01 eV (0.7%). Like atoms' core levels in the perfect cells differ by up to 0.04 eV, and mostly by under 0.01, so a shift of under 0.1 eV means little. Searching 61 defects again, with three times the random moves, found a lower state at 7 of their 183 stable charges (4%).", "notes": ["H has no core level.", "In our test on one pair of gas molecules, the frozen core of this PAW file for B made the B 1s shift 7% larger than all-electron ΔSCF's in PySCF."], "lines": [{"line": "B 1s", "atom": "B4", "which": "the B whose bonds the defect changes most, or one of several such, which is on or near a site of its own, 1.1 Å from the nearest part of the defect", "neighbours_in_r²SCAN": "2 H at 1.09 to 1.44 Å and 3 N at 1.54 Å", "Bader_charge_in_r²SCAN_e": 2.04, "against": "the line of B in the perfect crystal", "shift_eV": {"r²SCAN": -1.49, "HSE06": -1.55, "PBEsol": -1.42}, "agreement_between_methods": "The three methods agree on the sign. They span 0.13 eV, or 9% of their mean size.", "parts_in_r²SCAN_eV": {"initial_state": -1.17, "screening": -0.32}, "alignment_and_images_included_in_r²SCAN_eV": 0.04, "reference_sites_in_r²SCAN": [{"neighbours": "4 N at 1.56 Å", "Bader_charge_e": 2.19}]}, {"line": "N 1s", "atom": "N3", "which": "an N that is bonded to H, and is on or near a site of its own, 1.0 Å from the nearest part of the defect", "neighbours_in_r²SCAN": "1 H at 0.99 Å and 3 B at 1.54 Å", "Bader_charge_in_r²SCAN_e": -1.87, "against": "the line of N in the perfect crystal", "shift_eV": {"r²SCAN": 0.38, "HSE06": 0.37, "PBEsol": 0.28}, "agreement_between_methods": "The three methods agree on the sign. They span 0.10 eV, or 29% of their mean size.", "parts_in_r²SCAN_eV": {"initial_state": 0.28, "screening": 0.1}, "alignment_and_images_included_in_r²SCAN_eV": 0.04, "reference_sites_in_r²SCAN": [{"neighbours": "4 B at 1.56 Å", "Bader_charge_e": -2.19}]}, {"line": "B 1s", "atom": "B5", "which": "of the B at and around the defect, the one with the largest positive initial-state shift, which is on or near a site of its own, 1.6 Å from the nearest part of the defect", "neighbours_in_r²SCAN": "4 N at 1.54 to 1.61 Å", "Bader_charge_in_r²SCAN_e": 2.19, "against": "the line of B in the perfect crystal", "shift_eV": {"r²SCAN": 0.25, "HSE06": 0.28, "PBEsol": 0.25}, "agreement_between_methods": "The three methods agree on the sign. They span 0.03 eV, or 12% of their mean size.", "parts_in_r²SCAN_eV": {"initial_state": 0.36, "screening": -0.11}, "alignment_and_images_included_in_r²SCAN_eV": 0.04, "reference_sites_in_r²SCAN": [{"neighbours": "4 N at 1.56 Å", "Bader_charge_e": 2.19}]}], "structure_in_r²SCAN": {"shape": "One H lies between the sites, with 1 N at 0.99 Å. One H lies between the sites, with 1 B at 1.09 Å. Those two atoms are 2.53 Å apart. Of the host's other atoms, these have drawn apart: B–N from 1.56 to 2.43 Å.", "largest_force_eV_per_Å": 0.01, "triplet_above_the_closed_shell_at_this_structure_and_k_point_eV": 5.47, "nearest_and_most_shifted_atoms": {"columns": "atom, x, y and z (Å from the defect's middle), Bader charge (e), and initial-state shift (eV; B 1s and N 1s) from its own site in the perfect crystal, or for one of the defect's own atoms from its reference", "rows": ["H1 0.729 0.730 0.733 +0.34 –", "H2 -0.729 -0.730 -0.733 -0.64 –", "N3 1.304 1.304 1.302 -1.87 +0.28", "B4 -0.100 -0.100 -0.104 +2.04 -1.17", "B5 -1.587 -1.587 0.265 +2.19 +0.36", "B6 0.269 -1.588 -1.591 +2.19 +0.36", "B7 -1.587 0.268 -1.591 +2.19 +0.36", "N8 -0.652 -0.652 -2.521 -2.19 -0.08", "N9 -0.651 -2.518 -0.655 -2.19 -0.08", "N10 -2.518 -0.652 -0.655 -2.19 -0.08", "N11 -0.681 1.202 -0.685 -2.18 +0.07", "N12 1.203 -0.682 -0.685 -2.18 +0.07", "N13 -0.681 -0.681 1.199 -2.18 +0.08", "B14 0.279 2.116 2.113 +2.20 +0.05", "B15 2.116 0.278 2.113 +2.20 +0.05", "B16 2.116 2.115 0.274 +2.20 +0.05", "B17 -3.375 -1.552 -1.556 +2.20 -0.12", "B18 -1.552 -3.375 -1.556 +2.20 -0.12", "B19 -1.552 -1.553 -3.379 +2.20 -0.12"]}, "primitive_cell_Å": ["1.8049 -1.8049 0.0000", "-1.8049 0.0000 -1.8049", "1.8049 1.8049 0.0000"], "supercell_matrix": [[-3, 0, 3], [-3, 0, -3], [-3, -6, -3]], "nearest_image_Å": 10.8}, "run_times": ["r²SCAN relaxation in VASP, with core levels and a triplet's single point (218 atoms): 509 s on 16 vCPUs (AMD EPYC).", "r²SCAN relaxation of the perfect cell in VASP, with core levels (216 atoms): 154 s on 16 vCPUs (AMD EPYC).", "r²SCAN single point in VASP, and its Bader charges in critic2, 2 runs (216 to 218 atoms): 92 to 168 s each on 16 vCPUs (AMD EPYC).", "r²SCAN single points without a core hole and with each, in VASP, from a semilocal warm-up, 3 runs (216 to 218 atoms): 161 to 522 s each on 16 vCPUs (AMD EPYC).", "HSE06 single point without a core hole, in VASP, from a semilocal warm-up, 2 runs (216 to 218 atoms): 387 to 555 s each on 16 vCPUs (AMD EPYC, Intel Xeon).", "HSE06 single point with a core hole, in VASP, from a semilocal warm-up, 5 runs (216 to 218 atoms): 319 to 535 s each on 16 vCPUs (AMD EPYC, Intel Xeon).", "PBEsol single points without a core hole and with each, in VASP, from a semilocal warm-up, 3 runs (216 to 218 atoms): 101 to 172 s each on 16 vCPUs (AMD EPYC).", "PBEsol single point without a core hole, in VASP, from a semilocal warm-up (216 atoms): 150 s on 16 vCPUs (AMD EPYC)."]}